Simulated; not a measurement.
{"formula": "HgFe(SCN)4", "space_group": "I-4", "property": "magnetic ordering temperature, exchange couplings and magnons", "method": {"name": "r²SCAN fit to collinear orders' energies, with a classical Monte Carlo", "program": "The DFT code and UppASD 6.0.2", "known_error": "On insulators in our tests, it came within a quarter of the measured ordering temperature for 8 of 17, and was mostly too high."}, "notes": ["These values belong to the calculated collinear order, which may well not be the real one, and another order would have others.", "The couplings are from the energies of collinear orders, with the relaxed crystal held. 6 runs were made, in cells of up to 28 atoms. The k-meshes have 32 to 48 points. The order's distortion, which is averaged out of the structure, is left out of these runs too. It lowers the calculated order, so the model can understate that order's stability and its ordering temperature.", "The Curie–Weiss temperature is much rougher than an ordering temperature, and can have the wrong sign where couplings compete.", "With the same couplings, quantum spins S would have mean-field and Curie–Weiss temperatures (S + 1)/S times as large as these classical ones.", "For Cr, Mn, Fe and Ni, r²SCAN's couplings are about 1.2 to 2.2 times too strong (judging by Alaei et al., arXiv:2504.15764). Classical spins order too low, which partly hides that in the temperature.", "The values leave out spin–orbit coupling.", "The remaining notes are on the crystal's structure and ground state.", "r²SCAN can choose the wrong magnetic order, or give one to a crystal that really has none."], "caution": "Some of these results are doubtful; see the notes after them.", "values": {"curie_temperature_K": null}, "structure": {"cell": {"a": 11.229, "c": 4.492}, "sites": [["Hg", "2a", 0, 0, 0], ["Fe", "2c", 0, 0.5, 0.25], ["C", "8g", 0.0747, 0.2751, 0.8852], ["N", "8g", 0.045, 0.3603, 0.015], ["S", "8g", 0.119, 0.1582, 0.6993]], "relaxed_in": "r²SCAN", "starting_structure": "a calculated one from the Materials Project"}, "ground_state": {"method": "r²SCAN", "program": "dft", "energy_above_hull_meV_per_atom": 298, "magnetic_order": "ferromagnetic", "kind_of_order_is_decided_in_this_method": false}, "notes_on_the_results": {"notes": ["The fit is too poor for any of the figures below to be given as a value. Such a misfit comes from couplings of more than two spins, from orbitals that are filled differently in different orders, or from longer couplings than could be fitted.", "They are fitted to E = −Σ J e·e over pairs of unit vectors, so a positive J favours parallel spins. There are 2 couplings, out to 8.3 Å, which take in those of longer bonds. Of the couplings, 1 is too small to tell from none, and taken as none. The fit misses the energies by 4.7 meV per spin, where those energies span 17 meV per spin. The spins are Fe 4.0 μB, by the orders' net moments.", "The chief couplings in meV, each with the first atom's number of such neighbours: Fe–Fe +1.49 (8 at 8.25 Å).", "All of one atom's couplings add up to: Fe +11.9 meV.", "In the model this order is stable against every small turn, so no spiral, canting or other order lies lower.", "In a classical Monte Carlo (UppASD) it orders at 35 K, against 46 K in mean field. The order's stiffness depends on distant couplings, which stand in for all longer ones, so the Monte Carlo's figure is rough. The Curie–Weiss temperature is +46 K for these classical spins.", "Magnons, by UppASD's linear spin-wave theory without anisotropy: their band is 12 meV wide, and the stiffness D of ħω = Dq² is 51 meV Å², the geometric mean of three principal values that run from 15 to 93. That is an exchange stiffness A of 0.29 pJ/m. But the long waves depend too much on distant couplings for that to be given as a value.", "The remaining notes are on the crystal's structure and ground state.", "The magnetic order is undecided, since the lowest states are too close to rank with confidence.", "The gap depends on the order: in r²SCAN and on the same k-points, another state, with opposed spins and no net moment, has a gap that is 0.06 eV wider.", "A distortion to a lower symmetry strains the crystal by up to 0.2% and shifts atoms by up to 0.06 Å, which is averaged out in the structure that is given.", "Without a U, the gap in r²SCAN of a compound with moments on an open d shell can be several times too narrow."]}, "run_times": {"this_property": ["r²SCAN single point, 6 runs (28 atoms, spin-polarised): from 15 s (32 k-points) to 72 s (36 k-points) on 16 vCPUs (Intel Xeon), summing to 3.6 min.", "UppASD, classical Heisenberg Monte Carlo temperature scan with the model's ground state and spin waves (2 spins and 8 couplings per cell, supercells of some thousands of spins): 13 s on 16 vCPUs (Intel Xeon).", "Together these used 61 vCPU-minutes."]}}